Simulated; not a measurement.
{"formula": "Na2Y2NpSe6", "space_group": "C2/m", "property": "Bader charges", "method": {"name": "r²SCAN+rVV10, with Bader's analysis of the density", "program": "our DFT code", "known_error": "In our tests on over 100 crystals, our DFT code's and VASP's mean charges of an element differed by 0.01 e in the median, and by about 0.3 e at most, in perchlorates, where our DFT code's match a calculation with all the electrons."}, "notes": ["A Bader charge is not an oxidation state: in a salt it's usually smaller, and in an alloy it also counts how the atoms share the space.", "Our own script averages the atoms' charges, and gives any maximum of the density on a bond between two like atoms of a non-metal or metalloid to those atoms.", "The values leave out spin–orbit coupling.", "The remaining notes are on the crystal's structure and ground state.", "A partly filled 5f shell has several states in r²SCAN, and a calculation can end in one that is up to 0.1 eV per atom above the lowest, with another gap and another ranking of the magnetic orders.", "The ground state's moments on neptunium are the spins alone, without the orbital moments that spin–orbit coupling brings. The real moments on neptunium, and their order, may be quite different, or they may vanish.", "r²SCAN puts the filled 5f levels of neptunium too high and the empty ones too low, so the real gap may be much wider than r²SCAN's.", "With spin–orbit coupling a gap in r²SCAN+rVV10 is usually too narrow, so it needn't be nearer the real one than the gap without.", "r²SCAN+rVV10 can choose the wrong magnetic order, or give one to a crystal that really has none."], "caution": "The crystal's structure or ground state is in some doubt; see the notes after the results.", "structure": {"cell": {"a": 7.133, "b": 12.327, "c": 7.25, "beta": 109.17}, "sites": [["Na", "4g", 0, 0.1684, 0], ["Y", "4h", 0, 0.3339, 0.5], ["Np", "2c", 0, 0, 0.5], ["Se", "4i", 0.2511, 0, 0.2694], ["Se", "8j", 0.2414, 0.1654, 0.7308]], "relaxed_in": "r²SCAN+rVV10", "starting_structure": "a calculated one from the Alexandria database"}, "values": {"mean_charges_e": {"Na": 0.86, "Y": 1.96, "Np": 1.91, "Se": -1.26}, "mean_basin_volumes_Å3": {"Na": 9.6, "Y": 15.1, "Np": 20.1, "Se": 38.3}}, "ground_state": {"method": "r²SCAN+rVV10", "program": "our DFT code", "energy_above_hull_meV_per_atom": 35, "magnetic_order": "antiferromagnetic"}, "notes_on_the_results": {"notes": ["The remaining notes are on the crystal's structure and ground state.", "The spins lie 7.1 Å or more apart and hardly couple, so they would be paramagnetic at all but the lowest temperatures.", "The ground state's band edges weren't searched for again with spin–orbit coupling, so its gap with that may be too wide."]}, "run_times": {"this_property": ["Our DFT code, r²SCAN+rVV10 single point with Bader charges (22 atoms, 80 k-points, spin-polarised): 2.8 min on 16 vCPUs (Intel Xeon)."]}}